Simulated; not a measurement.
{"subject": "Diffusion of one Cu adatom at a close-packed step, with Sb in every second site of its edge, of Cu(100)", "series": ["Cu adatoms at a close-packed step of Cu(100), with a solute in its edge, in which the solute changes"], "substrate": "The cell has Cu₇₈Sb₂ and one adatom, in 10.07 × 11.54 Å at 84°, and is 22.9 Å high. It was cut from the fcc crystal (a = 3.561 Å in r²SCAN+rVV10), with close-packed rows along x, and its lowest 40 atoms are held. The slab is the vicinal (9 1 1) face, whose straight steps have no kinks and lie only four or five rows apart. The added element's arrangement is a chosen model, and wasn't compared with others, such as mixed, clustered or misfitted ones. The clean slab was relaxed in each semilocal method, also from one random shake, which found nothing lower by over 0.02 eV. No other reconstruction was tried, whatever the real face does.", "method": {"r²SCAN+rVV10": "Plane-wave PAW in the DFT code, with a cutoff of 450 eV (the middle of a smooth one), 3 × 3 k-points centred on Γ, Gaussian smearing of 0.15 eV extrapolated to zero, and a dipole correction. Sites and saddles were run without spin, unless a test of each found a lower magnetic state. Each site and saddle is converged to 0.03 eV/Å on DFT's own forces, and each saddle's DFT curvature along its path is negative or nearly zero, unless a doubt says otherwise. Forces had an SCF tolerance of 1e-6 eV an atom, which is looser than the default. Each energy had the default, and the program's search for lower electronic states.", "PBEsol": "Converged in the same way at its own lattice constant (+0.1%), with a cutoff of 420 eV. Its points began at r²SCAN+rVV10's, and it had no search of its own for other sites or paths.", "RPBE": "Converged in the same way at its own lattice constant (+3.2%), with a cutoff of 420 eV. Its points began at r²SCAN+rVV10's, and it had no search of its own for other sites or paths.", "search": "The learned potential PET-MAD-S v1.6.0, corrected to this case's 46 r²SCAN+rVV10 points, proposed the structures. From 32 unlike places it found 8 sites and traced 14 paths between sites, and 4 exchanges with one surface atom, of which DFT followed the lowest if it came within about 0.6 eV of the hops. Every energy here is DFT's, but which sites a saddle joins, and the stability of each point in other directions, rest on that corrected potential.", "left_out": "The energies have no zero-point or thermal part, and no spin–orbit coupling. The cell is neutral, and the surface has no defects but those named."}, "known_errors": ["Against 5 measured barriers along steps, r²SCAN+rVV10's median error is 35% (0.27 eV), and against 10 measured Ehrlich–Schwoebel barriers it is 0.15 eV (120% of their mean size), with 0.68 eV the worst. PBEsol's are 39% and 136%, and RPBE's 30% and 98%. Always guessing the median measured value would err by 18% and 0.05 eV (44%), so both miss our marks. It was noticed afterwards that one measured descent probably counts from a trap at the step's brink. Counted so, r²SCAN+rVV10's median error falls to 0.10 eV (85%), which still misses. Real steps have kinks, at which descent can be easier. On flat faces, mostly of metals, r²SCAN+rVV10's barriers have a median error of 26% against 87 measurements, which misses our mark of 20%.", "Against 26 measured adsorption energies of metal atoms, nearly all on metals, r²SCAN+rVV10's median error is 26% (0.53 eV; always guessing the measured median gives 15%), and it binds too strongly in 21. That misses our mark of 10%.", "A harder search from other starts, begun on another potential, was made for 7 random cases of this sort (1 slower one had not ended, and may do worse). It changed none of 27 barriers by over 0.03 eV, and 1 more had a value in only one of the searches. Rearranged structures are only met by chance, and it met one over 0.1 eV below the usual search's lowest in none of those cases.", "In 4 random cases at steps, one more layer with a finer k-mesh and more vacuum changed barriers by a mean of 0.02 eV (4% of their mean size) and at most 0.05 eV, and adsorption energies by a mean of 0.01 eV (1% or less of their mean size) and at most 0.01 eV. It changed one case's Ehrlich–Schwoebel barriers by more, from +0.09 to -0.06 eV by a hop, and from -0.07 to -0.16 by exchange. Wider terraces weren't tried. "], "meanings": "An adsorption energy is from the clean slab and the free atom, and is negative where the atom binds. The terrace's hop runs along the step, between the first and second rows behind the edge's own. A barrier for descending counts from the lowest site at the brink, or from the terrace's if the brink has none. An Ehrlich–Schwoebel barrier is the descent's saddle less that of the terrace's hop. In an exchange the adatom takes the place of an atom of the edge, and pushes it out to the step's foot. Exchange on the terrace and along the foot isn't covered, though on some (100) faces it is the terrace's easier move.", "doubts": ["Some of these results are doubtful; see the notes after them."], "energies_eV": {"barrier for hopping on the terrace": {"r²SCAN+rVV10": 0.612, "PBEsol": 0.623, "RPBE": 0.501}, "barrier for hopping along the step's foot": {"r²SCAN+rVV10": 0.431, "PBEsol": 0.432, "RPBE": 0.349}, "barrier for descending by a hop": {"r²SCAN+rVV10": 0.923, "PBEsol": 0.909, "RPBE": 0.7}, "Ehrlich–Schwoebel barrier, by a hop": {"r²SCAN+rVV10": 0.626, "PBEsol": 0.566, "RPBE": 0.441}, "barrier for descending by exchange": {"r²SCAN+rVV10": 0.068, "PBEsol": 0.115, "RPBE": 0.085}, "Ehrlich–Schwoebel barrier, by exchange": {"r²SCAN+rVV10": -0.229, "PBEsol": -0.228, "RPBE": -0.173}, "energy at the step's foot, from the terrace": {"r²SCAN+rVV10": -0.3, "PBEsol": -0.304, "RPBE": -0.193}, "adsorption energy at the step's foot": {"r²SCAN+rVV10": -3.704, "PBEsol": -3.663, "RPBE": -2.685}, "adsorption energy in the rearranged structure": {"r²SCAN+rVV10": -4.033}}, "agreement_between_methods": ["The barrier for hopping along the step's foot spans 0.083 eV among these 3 methods, or 21% of their mean size.", "The adsorption energy at the step's foot spans 1.019 eV among these 3 methods, or 30% of their mean size.", "Of descent by a hop and descent by exchange, descent by exchange is lower in r²SCAN+rVV10, PBEsol and RPBE.", "They agree on the sign of each energy that more than one of them gives."], "sites_and_saddles_in_r²SCAN+rVV10": {"terrace site": {"nearest_neighbours_A": "3 Cu at 2.38, 1 Cu at 2.39", "distance_beyond_the_edge's_row_A": -3.74, "height_over_the_edge's_row_A": 1.59, "most_displaced_atom_of_the_slab": "Cu, by 0.04 Å", "adatom's_Bader_charge_e": -0.02, "adatom's_Hirshfeld_moment_muB": 0.0, "change_in_the_work_function_eV": -0.14, "atoms_around_the_adatom_A": "Cu 0.00 0.00 0.00; Cu -1.27 -1.01 -1.74; Cu -1.28 1.47 -1.37; Cu 1.29 -0.99 -1.75; Cu 1.28 1.51 -1.33; Cu 0.01 0.55 -3.30; Cu 0.01 -1.95 -3.68; Cu -2.51 0.54 -3.30; Cu 2.52 0.54 -3.29; Cu 0.01 3.03 -2.90"}, "saddle on the terrace": {"energy_over_the_terrace_site_eV": 0.612, "nearest_neighbours_A": "1 Cu at 2.28, 1 Cu at 2.29", "distance_beyond_the_edge's_row_A": -3.73, "height_over_the_edge's_row_A": 1.83, "most_displaced_atom_of_the_slab": "Cu, by 0.07 Å", "adatom's_Bader_charge_e": 0.01, "adatom's_Hirshfeld_moment_muB": 0.0, "change_in_the_work_function_eV": -0.2, "adatom's_rough_share_of_the_motion_along_the_path": 0.94, "atoms_around_the_adatom_A": "Cu 0.00 0.00 0.00; Cu 0.00 1.54 -1.68; Cu 0.00 -0.99 -2.06; Cu 2.49 1.51 -1.56; Cu -2.49 1.52 -1.56; Cu -2.49 -0.93 -1.97; Cu 2.49 -0.94 -1.97; Cu -1.27 0.58 -3.56; Cu 1.27 0.57 -3.56; Cu 0.00 3.99 -1.23; Cu 0.00 -3.43 -2.40"}, "site at the brink": {"energy_over_the_terrace_site_eV": 0.315, "nearest_neighbours_A": "1 Cu at 2.35, 1 Cu at 2.38, 1 Cu at 2.43, 1 Sb at 2.54", "distance_beyond_the_edge's_row_A": -1.38, "height_over_the_edge's_row_A": 1.62, "most_displaced_atom_of_the_slab": "Sb, by 0.25 Å", "adatom's_Bader_charge_e": 0.01, "adatom's_Hirshfeld_moment_muB": 0.0, "change_in_the_work_function_eV": -0.2, "atoms_around_the_adatom_A": "Cu 0.00 0.00 0.00; Cu -1.22 -0.91 -1.80; Cu 1.34 -0.84 -1.77; Cu -1.20 1.60 -1.37; Sb 1.36 1.96 -0.87; Cu 0.06 0.71 -3.31; Cu 0.06 -1.79 -3.70; Cu -1.20 -3.33 -2.17; Cu 1.32 -3.30 -2.16; Cu -2.46 0.70 -3.31"}, "saddle of the descent by a hop": {"energy_over_the_terrace_site_eV": 1.238, "nearest_neighbours_A": "1 Cu at 2.27, 1 Sb at 2.53", "distance_beyond_the_edge's_row_A": 0.65, "height_over_the_edge's_row_A": 1.96, "most_displaced_atom_of_the_slab": "Cu, by 0.14 Å", "adatom's_Bader_charge_e": 0.12, "adatom's_Hirshfeld_moment_muB": 0.0, "change_in_the_work_function_eV": -0.41, "adatom's_rough_share_of_the_motion_along_the_path": 0.97, "atoms_around_the_adatom_A": "Cu 0.00 0.00 0.00; Cu -0.54 -0.36 -2.17; Sb 2.01 -0.21 -1.53; Sb -2.99 -0.20 -1.51; Cu -0.50 -2.82 -2.45; Cu 0.78 1.27 -3.50; Cu -1.79 1.28 -3.51; Cu 2.02 -2.74 -2.41"}, "saddle of the descent by exchange": {"energy_over_the_terrace_site_eV": 0.383, "nearest_neighbours_A": "1 Cu at 2.28, 1 Cu at 2.36, 1 Cu at 2.48, 1 Sb at 2.50", "distance_beyond_the_edge's_row_A": -0.98, "height_over_the_edge's_row_A": 1.2, "most_displaced_atom_of_the_slab": "Sb, by 1.07 Å, with its neighbours 1 Cu at 2.50, 1 Cu at 2.58, 1 Cu at 2.59, 1 Cu at 2.67, 1 Cu at 2.84 Å", "adatom's_Bader_charge_e": -0.02, "adatom's_Hirshfeld_moment_muB": 0.0, "change_in_the_work_function_eV": -0.06, "adatom's_rough_share_of_the_motion_along_the_path": 0.51, "atoms_around_the_adatom_A": "Cu 0.00 0.00 0.00; Cu 0.95 -1.44 -1.49; Cu -1.69 1.28 -1.04; Cu -1.60 -1.29 -1.39; Sb 0.86 2.31 -0.36; Cu -0.37 0.26 -2.89; Cu 3.18 1.17 -1.01; Cu 2.09 0.23 -2.95; Cu -0.44 2.78 -2.55; Cu 3.41 -1.30 -1.44; Cu -0.40 -2.25 -3.35; Cu -2.92 0.26 -2.93"}, "site at the step's foot": {"energy_over_the_terrace_site_eV": -0.3, "nearest_neighbours_A": "2 Cu at 2.39, 2 Cu at 2.43, 1 Cu at 2.51", "distance_beyond_the_edge's_row_A": 2.54, "height_over_the_edge's_row_A": -0.13, "most_displaced_atom_of_the_slab": "Cu, by 0.06 Å", "adatom's_Bader_charge_e": 0.03, "adatom's_Hirshfeld_moment_muB": 0.0, "change_in_the_work_function_eV": -0.08, "atoms_around_the_adatom_A": "Cu 0.00 0.00 0.00; Cu -1.31 -0.95 -1.76; Cu 1.31 -0.95 -1.76; Cu -1.26 1.56 -1.38; Cu 1.26 1.55 -1.38; Cu 0.00 -2.50 -0.24; Cu 0.00 0.55 -3.33; Sb -2.52 -2.43 0.20; Sb 2.52 -2.43 0.20; Cu 0.00 -1.91 -3.73"}, "saddle along the step's foot": {"energy_over_the_terrace_site_eV": 0.13, "nearest_neighbours_A": "1 Cu at 2.28, 1 Cu at 2.41, 1 Cu at 2.57, 1 Sb at 2.63", "distance_beyond_the_edge's_row_A": 2.35, "height_over_the_edge's_row_A": 0.13, "most_displaced_atom_of_the_slab": "Cu, by 0.21 Å", "adatom's_Bader_charge_e": 0.07, "adatom's_Hirshfeld_moment_muB": 0.0, "change_in_the_work_function_eV": -0.1, "adatom's_rough_share_of_the_motion_along_the_path": 0.85, "atoms_around_the_adatom_A": "Cu 0.00 0.00 0.00; Cu -0.03 -0.74 -2.15; Cu -0.04 1.77 -1.64; Cu -1.22 -2.21 -0.48; Sb 1.28 -2.29 0.09; Cu 2.46 -0.71 -1.92; Cu -2.54 -0.67 -1.93; Cu 2.46 1.77 -1.62; Cu -2.53 1.79 -1.62; Cu 1.24 0.80 -3.59; Cu -1.31 0.79 -3.58; Cu -0.01 -3.21 -2.41"}, "rearranged structure": {"energy_over_the_terrace_site_eV": -0.629, "nearest_neighbours_A": "1 Cu at 2.45, 2 Cu at 2.46, 2 Cu at 2.47, 1 Cu at 2.54, 1 Cu at 2.55, 1 Sb at 2.58", "distance_beyond_the_edge's_row_A": -0.02, "height_over_the_edge's_row_A": -0.02, "most_displaced_atom_of_the_slab": "Sb, by 2.38 Å, with its neighbours 1 Cu at 2.58, 1 Cu at 2.62, 3 Cu at 2.63 Å", "adatom's_Bader_charge_e": -0.05, "adatom's_Hirshfeld_moment_muB": 0.0, "change_in_the_work_function_eV": 0.04, "atoms_around_the_adatom_A": "Cu 0.00 0.00 0.00; Cu 0.00 -2.42 -0.39; Cu 1.26 -0.90 -1.91; Cu -1.27 -0.90 -1.91; Cu -2.46 0.04 0.02; Cu 2.47 0.03 0.02; Cu 1.31 1.60 -1.48; Cu -1.32 1.61 -1.49; Sb -0.01 2.51 0.60; Cu -2.50 -2.42 -0.38; Cu 2.49 -2.43 -0.38; Cu 0.00 0.64 -3.46"}}, "clean_surface": {"work_function_eV": {"r²SCAN+rVV10": 4.65, "PBEsol": 4.62, "RPBE": 4.36}}, "free_atom": {"moment_muB": {"r²SCAN+rVV10": 1.0, "PBEsol": 1.0, "RPBE": 1.0}}, "notes_on_the_results": {"doubts": ["The search met a structure in which the atom has gone beneath the surface, or displaced or reacted with its atoms, and which is 0.33 eV lower in r²SCAN+rVV10. So any barriers are those of a metastable adatom. In r²SCAN+rVV10 that structure is the exchange's end.", "In r²SCAN+rVV10 a path between sites leads down into a rearranged structure, on the corrected potential. It wasn't counted as a hop, so the atom may well sink or react before it hops, and no rates are given."]}, "run_times": ["r²SCAN+rVV10 relaxation of a bulk metal in the DFT code (1 atoms): 8 s on 8 vCPUs (AMD EPYC).", "r²SCAN+rVV10 relaxation of a clean slab (80 atoms): 456 s on 16 vCPUs (AMD EPYC).", "search for sites and paths on the learned potential PET-MAD-S v1.6.0 (81 atoms): 857 s on 8 vCPUs (AMD EPYC).", "r²SCAN+rVV10 single points that steer the search in the DFT code, 7 runs (81 atoms): 109 to 232 s each on 16 vCPUs (AMD EPYC).", "search for sites and paths on the learned potential PET-MAD-S v1.6.0, corrected to the DFT points so far, 5 runs (81 atoms): 380 to 1,182 s each on 8 vCPUs (AMD EPYC, Intel Xeon).", "r²SCAN+rVV10 points that settle a minimum, and its search for lower states, in the DFT code, 6 runs (81 atoms): 579 to 982 s each on 16 vCPUs (AMD EPYC, Intel Xeon).", "r²SCAN+rVV10 points that settle a saddle, and its search for lower states, in the DFT code, 7 runs (81 atoms): 704 to 1,099 s each on 16 vCPUs (AMD EPYC, Intel Xeon).", "r²SCAN+rVV10 single point of a clean slab, with the search for lower states, in the DFT code (80 atoms): 708 s on 16 vCPUs (AMD EPYC).", "r²SCAN+rVV10 states of a free atom in the DFT code (1 atoms): 31 s on 8 vCPUs (AMD EPYC).", "r²SCAN+rVV10 single points for the adatom's vibrations in the DFT code, 6 runs (81 atoms): 211 to 518 s each on 16 vCPUs (AMD EPYC, Intel Xeon).", "PBEsol relaxation of a bulk metal in the DFT code (1 atoms): 7 s on 8 vCPUs (AMD EPYC).", "PBEsol relaxation of a clean slab, 2 runs (80 atoms): 52 to 336 s each on 16 vCPUs (Intel Xeon).", "PBEsol single point of a clean slab, with the search for lower states, in the DFT code (80 atoms): 718 s on 16 vCPUs (Intel Xeon).", "PBEsol states of a free atom in the DFT code (1 atoms): 11 s on 8 vCPUs (AMD EPYC).", "PBEsol points that settle a minimum, and its search for lower states, in the DFT code, 3 runs (81 atoms): 221 to 323 s each on 16 vCPUs (AMD EPYC, Intel Xeon).", "PBEsol points that settle a saddle, and its search for lower states, in the DFT code, 6 runs (81 atoms): 317 to 528 s each on 16 vCPUs (AMD EPYC, Intel Xeon).", "RPBE relaxation of a bulk metal in the DFT code (1 atoms): 6 s on 8 vCPUs (AMD EPYC).", "RPBE relaxation of a clean slab, 2 runs (80 atoms): 153 to 367 s each on 16 vCPUs (Intel Xeon).", "RPBE single point of a clean slab, with the search for lower states, in the DFT code (80 atoms): 310 s on 16 vCPUs (Intel Xeon).", "RPBE states of a free atom in the DFT code (1 atoms): 11 s on 8 vCPUs (AMD EPYC).", "RPBE points that settle a minimum, and its search for lower states, in the DFT code, 3 runs (81 atoms): 335 to 361 s each on 16 vCPUs (AMD EPYC, Intel Xeon).", "RPBE points that settle a saddle, and its search for lower states, in the DFT code, 6 runs (81 atoms): 420 to 633 s each on 16 vCPUs (AMD EPYC, Intel Xeon)."]}